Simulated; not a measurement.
{"formula": "RbPbCuF6", "space_group": "Imma", "property": "orbital make-up of the electronic states", "method": {"name": "r²SCAN+U (U = 3 eV on Cu), with Löwdin's projections of the states", "program": "our DFT code", "known_error": "In our tests on eleven compounds of Cr to Ni, VASP's U, which acts on other orbitals than our DFT code's, gave the d states 1 to 9 points more of the valence edge, in one made the lowest empty state another band's, and moved the d states' centre up by up to 0.4 eV and the anion's p down by up to 0.6 in the five where those were compared, while another choice of orbitals often changes a share by 10 to 60% of itself."}, "notes": ["Our DFT code projects the states on free atoms' orbitals, made orthogonal by Löwdin's method, and our own script averages over energy, so counts and shares are approximate.", "A shell's centre is the mean energy of the middle 80% of its filled states, over all its element's atoms, and its marks are the means around their 10% and 90% points. Its count includes its share of the bonds, so a formally empty shell has one too.", "What a shell has below the lowest energy that is counted, as in the 2s bands of N, O and F, is left out, so its count can be short.", "Energies are from the valence-band top, and states are counted down to −12 eV, or −17 for Rb 4p and Pb 6s. A shell may have gaps between its marks, so its centre is a mean and needn't be a level. Weight in a distant band can pull a mark far out, and the centre too.", "The U lowers the filled states of the shell that it acts on and raises the empty ones, so these figures depend on its size.", "The shares of the highest filled and the lowest empty state are means over any states that are degenerate with them. Those within 0.3 eV can differ, since a flatter band nearby can outweigh that state.", "The rest of the states lies in shells that aren't named, such as most elements' outer s, or in no orbital, as between the atoms. Most metals' empty p shells aren't projected on, so their neighbours' counts and shares take in part of that weight.", "These states are calculated without spin–orbit coupling, which would split Pb 6p and Rb 4p.", "The remaining notes are on the crystal's structure and ground state.", "In our tests on five chlorides and bromides, the gap in r²SCAN with a U was up to 1.5 eV too narrow. We have tested no fluoride, whose gap may be several eV too narrow.", "r²SCAN+U can choose the wrong magnetic order, or give one to a crystal that really has none.", "Where Cu is beyond divalent, the gap and the moments can be false: r²SCAN with a U gave both to LaCuO₃, whose films are paramagnetic metals (Wang et al., arXiv:2504.07369, 2025)."], "caution": "The crystal's structure or ground state is in some doubt; see the notes after the results.", "values": {"filled_shells": {"Rb 4p": {"electrons_per_atom": 6.0, "centre_eV": -8.27, "lower_mark_eV": -8.4, "upper_mark_eV": -8.1}, "Pb 6s": {"electrons_per_atom": 1.9, "centre_eV": -4.59, "lower_mark_eV": -7.1, "upper_mark_eV": -0.3}, "Pb 6p": {"electrons_per_atom": 0.6, "centre_eV": -3.46, "lower_mark_eV": -5.5, "upper_mark_eV": -2.6}, "Cu 3d": {"electrons_per_atom": 8.7, "centre_eV": -6.19, "lower_mark_eV": -8.0, "upper_mark_eV": -3.3}, "F 2p": {"electrons_per_atom": 5.6, "centre_eV": -3.09, "lower_mark_eV": -5.8, "upper_mark_eV": -1.9}}, "shares_within_0.3_eV_of_the_valence_band_top_percent": {"F 2p": 64, "Pb 6s": 32, "Cu 3d": 2, "the rest": 1}, "shares_within_0.3_eV_of_the_conduction_band_bottom_percent": {"Cu 3d": 63, "F 2p": 34, "the rest": 3}, "shares_of_the_highest_filled_state_percent": {"F 2p": 64, "Pb 6s": 34, "Cu 3d": 1, "the rest": 1}, "shares_of_the_lowest_empty_state_percent": {"Cu 3d": 65, "F 2p": 31, "the rest": 3}}, "structure": {"cell": {"a": 7.363, "b": 8.019, "c": 10.103}, "sites": [["Rb", "4e", 0, 0.25, 0.5919], ["Pb", "4a", 0, 0, 0], ["Cu", "4c", 0.25, 0.25, 0.25], ["F", "4e", 0, 0.25, 0.1979], ["F", "4e", 0, 0.25, 0.8708], ["F", "16j", 0.2137, 0.085, 0.3792]], "relaxed_in": "r²SCAN+U (U = 3 eV on Cu)", "starting_structure": "a calculated one from the Alexandria database"}, "ground_state": {"method": "r²SCAN+U", "program": "our DFT code", "energy_above_hull_meV_per_atom": 98, "magnetic_order": "antiferromagnetic"}, "notes_on_the_results": {"notes": ["The highest energy at which Rb 4p holds most of the states is −8.14 eV, and the next band begins 0.25 eV above that.", "The remaining notes are on the crystal's structure and ground state.", "Against the structure on which the magnetic orders were first compared, the lowest one's relaxation strains the crystal by up to 1.8% and shifts atoms by up to 0.07 Å.", "The electrons with a U may settle in several states, and this is the lowest that a search found in this cell."]}, "run_times": {"this_property": ["Our DFT code, r²SCAN+U single point with density of states (18 atoms, 6×6×6 k-mesh, 10×10×10 k-mesh for the density of states, spin-polarised): 3.2 min on 16 vCPUs (Intel Xeon)."]}}